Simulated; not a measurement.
{"formula": "Al5O3N3", "space_group": "Pmm2", "property": "spin–orbit splittings at the band edges", "method": {"name": "r²SCAN with spin–orbit coupling", "program": "dft", "known_error": "In our tests on 11 semiconductors with no atom heavier than tellurium, r²SCAN's split-off energies were typically 5% under the measured ones (in Carrier and Wei, arXiv:cond-mat/0403409), while its gaps are usually too narrow, and its spin splittings have had only one test against measurement (Sakano et al., arXiv:1205.3005)."}, "notes": ["The bands, and so the gap, were made self-consistent with spin–orbit coupling, with no atom moved.", "Coordinates of k are in the reciprocal axes of the conventional cell.", "The remaining notes are on the crystal's structure and ground state.", "The gap in r²SCAN is typically 20 to 30% too narrow, by our tests."], "structure": {"cell": {"a": 3.059, "b": 9.286, "c": 4.369}, "sites": [["Al", "1a", 0, 0, 0], ["Al", "2g", 0, 0.3354, 0.0098], ["Al", "2h", 0.5, 0.1653, 0.5042], ["O", "1b", 0, 0.5, 0.8452], ["O", "2h", 0.5, 0.3075, 0.2291], ["N", "1c", 0.5, 0, 0.2529], ["N", "2g", 0, 0.1696, 0.7497]], "relaxed_in": "r²SCAN", "starting_structure": "a calculated one from the Alexandria database"}, "values": {"r²SCAN_gap_without_the_coupling_eV": 4.16, "r²SCAN_gap_with_the_coupling_eV": 4.16, "valence_top_at": "Γ", "conduction_bottom_at": "zone-boundary point k = (0.5, 0.5, 0)", "valence_spin_splitting_meV": 0, "valence_spin_splitting_coefficient_α_eV_Å": "under 0.05", "conduction_spin_splitting_meV": 0, "conduction_spin_splitting_coefficient_α_eV_Å": "under 0.05"}, "ground_state": {"method": "r²SCAN", "program": "dft", "energy_above_hull_meV_per_atom": 117, "magnetic_order": "none"}, "notes_on_the_results": {"notes": ["Without the coupling, neither edge is a threefold level that lies clear of the other bands, so no split-off energy is given.", "Spins at the valence edge: the band's two branches lie within 1 meV of each other. Near Γ they have no splitting that is linear in k, or one with a coefficient under 0.05 eV Å.", "Spins at the conduction edge: the band's two branches lie within 1 meV of each other. Near the zone-boundary point k = (0.5, 0.5, 0) they have no splitting that is linear in k, or one with a coefficient under 0.05 eV Å."]}, "run_times": {"this_property": ["r²SCAN+SOC single point with band energies (11 atoms, 72 k-points, with a search for the band edges over many further k-points): 23 s on 16 vCPUs (AMD EPYC)."]}}